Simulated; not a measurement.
{"title": "the first reaction of Cl₂ near the Ge–Ge back bond of (*Ge)₂(*SiH)GeH, on Si₀.₅Ge₀.₅(100)-(2×1), with one H on each dimer atom", "sort": "an etchant's first reaction at a bond", "process": "chemical etching, by neutral molecules or atoms in a vacuum, with no ions, light or solvent", "equation": "the surface + Cl₂(g) → Cl (on a further Ge41 and its neighbour Si49) + Cl (on a further Si53), with the surface's Ge41–Si49 parted", "notation": "A star marks an atom that is bound to the rest of the solid, a dot a dangling bond, and (g) one molecule or atom in the gas.", "surface": "Si₀.₅Ge₀.₅(100)-(2×1), with one H on each dimer atom.", "molecules": ["Cl₂, chlorine"], "method": {"slab": "The slab was cut from the bulk crystal, with 7 atomic layers and an H-capped back. The lowest 2 layers and their H are held. For this record DFT relaxed all but the 32 held atoms of the slab's 80 (Ge₂₈Si₂₈H₂₄), in a periodic cell of 11.07 by 11.07 Å at 90° (1.22 nm²) that is 27.5 Å high.", "dft": "Plane-wave PAW DFT, with a cutoff of 510 eV (around which the plane waves fade out), a 2×2 mesh of k-points shifted from Γ by 0.5 and 0.5 of a step, Gaussian smearing of 0.01 eV and a dipole correction. Each gas is one molecule in a box, at the same cutoff. Structures were converged on r²SCAN+rVV10's own forces, to 0.03 eV/Å unless a doubt says otherwise, by our optimiser, in which a learned potential only chooses the next point. Each energy is then a single point with a search for lower electronic states, magnetic ones included. The values in HSE06-D3(BJ), rev-vdW-DF2 and RPBE are such single points on r²SCAN+rVV10's structures, and not those methods' own minima or saddles. RPBE has no dispersion term, so can put a state that dispersion binds, as it does a large adsorbed molecule, far too high.", "search": "Paths were searched with the potential PET-MAD (PET-MAD-S 1.6, learned from r²SCAN without spin), with D3(BJ) added. From 5 choices of reacting atoms it relaxed 107 poses with the bonds half made, tried to climb from 16 of them to saddles, and drove the bonds from 10 other starts, and found 14 paths, repeats included. The choices were of these sorts: end on; side on. 5 of the lowest paths were then tried in DFT. Each saddle has a negative curvature in DFT, and was followed down on both sides. A lower path, or another reaction altogether, may exist. Any barrier between the gas and the path's start wasn't searched for in DFT. Beside those counts, a second search from 35 new starts, with another learned potential, offered DFT no further path. Paths that begin after some other reaction were refused. ", "zero_point_terms": "They are harmonic, from the vibrations of 20 atoms at and around the reacting bonds, with all the others held.", "warnings": "The optimiser's points go through the program's interface for dynamics, which can warn of a trajectory's energy whenever the search jumps to an unrelated structure. A real change of electronic state at a given structure shows against its single point, and is then listed as a doubt."}, "known_errors": ["Where 17 saddles from the same search were set against experiments, mostly for small molecules on silicon and metals, r²SCAN+rVV10's energy from the gas was off by 0.38 eV on average (70% of their mean size), and too low in 16. Against seven measured activation energies of eliminations from silanes, halodisilanes and germanes in the gas, r²SCAN+rVV10 with zero-point terms was off by 0.18 eV on average (8%), and missed our mark on the changes between like reactions (0.28 eV off, or about 100% of their mean size). On those molecules ωB97M-V (7%) and CCSD(T) (5%) met our marks. The highest step of one atom's removal didn't predict the measured activation energies of eight whole etches of Si and SiO₂, and missed our mark. Three of those, all by halogens or their atoms, had a stage for which no path to a stable product was found, and the other five were off by 0.8 eV on average (about 80%).", "In a random 44 steps with a whole barrier, a harder search from another seed moved that by a mean 0.04 eV (3%), and lowered no highest saddle by over 0.05 eV, but in two it found only a barrier 0.3 or 0.5 eV (5 or 48%) higher. Of eight with a partial or stray path, it lowered one by 1.05 eV (75% of those barriers' mean). Of 11 with no barrier, it gave a saddle in one. ", "Energies are electronic ones, extrapolated to no smearing, with no zero-point, thermal or entropy terms and no spin–orbit coupling. They hold for this slab and coverage, and the slab's size wasn't varied for this case.", "Only this bond was searched, so the etchant may react more easily at another. "], "doubts": ["The alloy is one random arrangement, with each layer half Ge and every dimer Si–Ge, whereas Ge gathers at a real face.", "Some of these results are doubtful; see the notes after them."], "reacting_bonds": {"mechanism_searched": "A search for the cleavage of just this bond found no path from the whole etchant and surface. So this one asked only for one Cl–Cl bond's parting beside it, and the equation tells what followed.", "bonds_to_break": ["Cl81–Cl82"], "other_pairs_that_may_bond_or_part": ["Ge41–Si49", "Ge41–Cl81", "Si49–Cl81", "Si53–Cl82"]}, "outcome": "One saddle was found on the path. ", "values": [{"quantity": "barrier", "definition": "The energy of the saddle less that of the path's start.", "eV": {"r²SCAN+rVV10": 0.13, "HSE06-D3(BJ)": 0.31, "rev-vdW-DF2": 0.03, "RPBE": 0.1}, "agreement": "The slab's 3 methods with dispersion span 0.28 eV, or 215% of r²SCAN+rVV10's value.", "zero_point_term_to_add_eV": {"r²SCAN+rVV10": -0.01}}, {"quantity": "saddle's energy from the gas", "definition": "The energy of the saddle less that of the reactants apart. It's negative where the saddle lies below the gas's level.", "eV": {"r²SCAN+rVV10": -0.16, "HSE06-D3(BJ)": 0.03, "rev-vdW-DF2": -0.28, "RPBE": 0.34}, "agreement": "The slab's 3 methods with dispersion lie on both sides of zero, and span 0.31 eV, or 194% of r²SCAN+rVV10's value. RPBE, without dispersion, has the opposite sign to r²SCAN+rVV10.", "zero_point_term_to_add_eV": {"r²SCAN+rVV10": 0.0}}, {"quantity": "reverse barrier", "definition": "The energy of the saddle less that of the path's end.", "eV": {"r²SCAN+rVV10": 1.41, "HSE06-D3(BJ)": 1.54, "rev-vdW-DF2": 1.2, "RPBE": 0.93}, "agreement": "The slab's 3 methods with dispersion span 0.34 eV, or 24% of r²SCAN+rVV10's value.", "zero_point_term_to_add_eV": {"r²SCAN+rVV10": -0.03}}, {"quantity": "largest rise", "definition": "Each method's own largest rise from one state to a later one, between the reactants and the products, among the states that it calculated. In r²SCAN+rVV10 it's from the path's start to the saddle.", "eV": {"r²SCAN+rVV10": 0.13, "HSE06-D3(BJ)": 0.31, "rev-vdW-DF2": 0.03, "RPBE": 0.34}, "agreement": "The slab's 3 methods with dispersion span 0.28 eV, or 215% of r²SCAN+rVV10's value.", "zero_point_term_to_add_eV": {"r²SCAN+rVV10": -0.01}}, {"quantity": "adsorption energy", "definition": "The energy of the path's start less that of the reactants apart. It's negative where the gas binds, before it reacts. Only places near the reacting sites were searched.", "eV": {"r²SCAN+rVV10": -0.29, "HSE06-D3(BJ)": -0.28, "rev-vdW-DF2": -0.31, "RPBE": 0.23}, "agreement": "The slab's 3 methods with dispersion agree on the sign, and span 0.03 eV, or 10% of r²SCAN+rVV10's value. RPBE, without dispersion, has the opposite sign to r²SCAN+rVV10.", "zero_point_term_to_add_eV": {"r²SCAN+rVV10": 0.02}}, {"quantity": "reaction energy", "definition": "The energy of the path's end less that of the reactants apart. It's negative where the step releases energy. The product is the minimum in which this path ends, and may not be the lowest.", "eV": {"r²SCAN+rVV10": -1.57, "HSE06-D3(BJ)": -1.51, "rev-vdW-DF2": -1.48, "RPBE": -0.6}, "agreement": "The slab's 3 methods with dispersion agree on the sign, and span 0.09 eV, or 6% of r²SCAN+rVV10's value. RPBE, without dispersion, has the same sign as r²SCAN+rVV10.", "zero_point_term_to_add_eV": {"r²SCAN+rVV10": 0.03}}], "rate_constants": {"about": "log₁₀ of rates in s⁻¹ over one saddle at one site, by harmonic transition-state theory. Each takes its method's energies, and r²SCAN+rVV10's quantum vibrations of the atoms that the zero-point terms cover, with those under 50 cm⁻¹ raised to that. The spread is that of the methods with dispersion. It isn't the whole error, since tunnelling, other paths, anharmonic motion and the other atoms' entropy are left out. None is given where a barrier is too low for the theory, or from a molecule that the method binds by under 3kT. They haven't been checked against measurements, and aren't rates of growth or etching.", "tables": [{"of": "From the gas over the saddle. It's for a free site and an ideal gas at 1 Torr, and holds while adsorbed molecules mostly desorb again. None is given where they would mostly fill the site.", "rates": [{"celsius": 25, "log10_per_second": {"r²SCAN+rVV10": 4.8, "HSE06-D3(BJ)": 1.6, "rev-vdW-DF2": null, "RPBE": -3.6}}, {"celsius": 250, "log10_per_second": {"r²SCAN+rVV10": 4.0, "HSE06-D3(BJ)": 2.2, "rev-vdW-DF2": null, "RPBE": -0.8}}, {"celsius": 600, "log10_per_second": {"r²SCAN+rVV10": 3.7, "HSE06-D3(BJ)": 2.6, "rev-vdW-DF2": 4.5, "RPBE": 0.9}, "spread_in_decades": 1.9}]}, {"of": "From the path's start over the saddle. The molecule can desorb instead, so this doesn't rank gases by how readily they react.", "rates": [{"celsius": 25, "log10_per_second": {"r²SCAN+rVV10": 10.0, "HSE06-D3(BJ)": 7.0, "rev-vdW-DF2": null, "RPBE": null}}, {"celsius": 250, "log10_per_second": {"r²SCAN+rVV10": 10.9, "HSE06-D3(BJ)": 9.2, "rev-vdW-DF2": null, "RPBE": null}}, {"celsius": 600, "log10_per_second": {"r²SCAN+rVV10": 11.4, "HSE06-D3(BJ)": 10.4, "rev-vdW-DF2": null, "RPBE": null}}]}, {"of": "Backwards from the path's end over the saddle.", "rates": [{"celsius": 25, "log10_per_second": {"r²SCAN+rVV10": -10.7, "HSE06-D3(BJ)": -12.9, "rev-vdW-DF2": -7.1, "RPBE": -2.6}, "spread_in_decades": 5.8}, {"celsius": 250, "log10_per_second": {"r²SCAN+rVV10": -0.5, "HSE06-D3(BJ)": -1.8, "rev-vdW-DF2": 1.5, "RPBE": 4.1}, "spread_in_decades": 3.3}, {"celsius": 600, "log10_per_second": {"r²SCAN+rVV10": 4.9, "HSE06-D3(BJ)": 4.1, "rev-vdW-DF2": 6.1, "RPBE": 7.6}, "spread_in_decades": 2.0}]}]}, "notes": ["In the potential, 3 of the 14 paths that were found reached the product with no saddle."], "states": {"about": "All of these are r²SCAN+rVV10's, unless a key names another method. An atom's number is its place in the cell, and a bonded neighbour is any atom within about 1.3 times the sum of the covalent radii, which at a saddle can be a mere contact. Energies count from the surface before the step, with any arriving gas far away. An imaginary wavenumber is from DFT's curvature along a direction that the optimiser's model gave, so its size is a lower limit. Stiff vibrations are the harmonic ones above 1300 cm⁻¹, of the atoms around the reacting bonds alone. Bader's charges are left out where their basins were doubtful, and on a slab with covalent bonds between like atoms, where their signs can mislead. Löwdin's are on another scale, and are too positive by the electrons that their orbitals miss, as their mean shows. A slab's gap and edges are those of the whole thin slab at its k-points, surface states and underside included, so they aren't the material's own. Those points omit Γ, so they can overstate even the slab's gap, and serve only to compare states. Where a molecule has no bound empty level, its LUMO is a state of its box. The dipole is the whole cell's, and is positive where its positive end is on top.", "in_order": [{"state": "the surface before the step", "is": "a minimum", "lengths_Å": {"Ge41–Si49": 2.4}, "stiff_vibrations_per_cm": [2054, 2060, 2063, 2159, 2161], "bonded_neighbours_Å": {"Ge41": "Si49 2.40, Ge36 2.43, Ge56 2.44, Ge33 2.45", "Si49": "H73 1.49, Si42 2.36, Ge41 2.40, Ge52 2.45", "Si53": "H77 1.49, Ge46 2.38, Ge45 2.39, Ge50 2.44"}, "loewdin_charges_e": {"Ge41": -0.01, "Si49": 0.2, "Si53": 0.23, "mean of all atoms": 0.03}, "gap_eV": {"r²SCAN+rVV10": 1.68, "HSE06-D3(BJ)": 2.07}, "band_edges_from_the_vacuum_eV": {"r²SCAN+rVV10": {"highest_filled": -5.06, "lowest_empty": -3.38}, "HSE06-D3(BJ)": {"highest_filled": -5.27, "lowest_empty": -3.2}}, "dipole_e_Å": 0.01}, {"state": "the arriving gas", "is": "a molecule of Cl₂", "lengths_Å": {"Cl81–Cl82": 1.99}, "bonded_neighbours_Å": {"Cl81": "Cl82 1.99", "Cl82": "Cl81 1.99"}, "loewdin_charges_e": {"Cl81": 0.05, "Cl82": 0.05, "mean of all atoms": 0.05}, "homo_lumo_gap_eV": {"r²SCAN+rVV10": 3.47, "HSE06-D3(BJ)": 4.75}}, {"state": "the path's start", "is": "a minimum", "energy_eV": -0.29, "lengths_Å": {"Cl81–Cl82": 2.05, "Ge41–Si49": 2.42, "Ge41–Cl81": 3.14, "Si49–Cl81": 3.49, "Si53–Cl82": 4.11}, "stiff_vibrations_per_cm": [2059, 2066, 2084, 2186, 2187], "bonded_neighbours_Å": {"Ge41": "Si49 2.42, Ge56 2.46, Ge36 2.47, Ge33 2.47", "Si49": "H73 1.49, Si42 2.36, Ge41 2.42, Ge52 2.44", "Si53": "H77 1.49, Ge46 2.38, Ge45 2.39, Ge50 2.44", "Cl81": "Cl82 2.05", "Cl82": "Cl81 2.05"}, "loewdin_charges_e": {"Ge41": -0.04, "Si49": 0.21, "Si53": 0.23, "Cl81": 0.02, "Cl82": -0.02, "mean of all atoms": 0.03}, "gap_eV": {"r²SCAN+rVV10": 0.83, "HSE06-D3(BJ)": 1.38}, "dipole_e_Å": -0.1}, {"state": "the saddle", "is": "a saddle", "energy_eV": -0.16, "lengths_Å": {"Cl81–Cl82": 2.3, "Ge41–Si49": 2.57, "Ge41–Cl81": 2.64, "Si49–Cl81": 2.68, "Si53–Cl82": 4.01}, "imaginary_wavenumber_per_cm": 106, "stiff_vibrations_per_cm": [2061, 2074, 2089, 2176, 2201], "bonded_neighbours_Å": {"Ge41": "Ge56 2.44, Ge33 2.47, Ge36 2.50, Si49 2.57, Cl81 2.64", "Si49": "H73 1.49, Si42 2.36, Ge52 2.46, Ge41 2.57, Cl81 2.68", "Si53": "H77 1.49, Ge46 2.39, Ge45 2.39, Ge50 2.44", "Cl81": "Cl82 2.30, Ge41 2.64, Si49 2.68", "Cl82": "Cl81 2.30"}, "loewdin_charges_e": {"Ge41": 0.08, "Si49": 0.26, "Si53": 0.24, "Cl81": -0.04, "Cl82": -0.26, "mean of all atoms": 0.03}, "gap_eV": {"r²SCAN+rVV10": 0.87, "HSE06-D3(BJ)": 1.25}, "dipole_e_Å": -0.47}, {"state": "the path's end", "is": "a minimum", "energy_eV": -1.57, "lengths_Å": {"Cl81–Cl82": 3.44, "Ge41–Si49": 3.59, "Ge41–Cl81": 2.5, "Si49–Cl81": 2.16, "Si53–Cl82": 2.3}, "stiff_vibrations_per_cm": [2009, 2064, 2126, 2149, 2189], "bonded_neighbours_Å": {"Ge41": "Ge56 2.42, Ge36 2.44, Ge33 2.45, Cl81 2.50", "Si49": "H73 1.49, Cl81 2.16, Si42 2.34, Ge52 2.43", "Si53": "H77 1.49, Cl82 2.30, Ge46 2.39, Ge45 2.40, Ge50 2.62", "Cl81": "Si49 2.16, Ge41 2.50", "Cl82": "Si53 2.30"}, "loewdin_charges_e": {"Ge41": 0.26, "Si49": 0.44, "Si53": 0.41, "Cl81": -0.07, "Cl82": -0.42, "mean of all atoms": 0.03}, "gap_eV": {"r²SCAN+rVV10": 1.5, "HSE06-D3(BJ)": 1.91}, "dipole_e_Å": -0.19}]}, "structures": {"about": "Positions in Å of the reacting groups and the atoms that hold them, with the vacuum along +z. The minima and saddles are r²SCAN+rVV10's. The slab is periodic in its plane, so two bonded atoms may be printed a cell apart.", "the path's start": "Ge33 2.73 5.49 12.63; Ge36 5.53 2.78 12.39; Ge41 4.21 4.09 14.02; Si42 7.00 6.83 13.83; Ge45 9.65 4.24 13.83; Ge46 1.28 6.99 13.94; Si49 6.13 5.07 15.13; Ge50 8.80 7.78 15.11; Ge52 7.81 3.30 15.15; Si53 -0.55 6.05 15.13; Ge56 3.26 2.12 15.16; H73 5.89 5.49 16.53; H77 -0.24 5.64 16.53; Cl81 2.98 5.37 16.61; Cl82 2.10 6.19 18.27", "the saddle": "Ge33 2.72 5.49 12.63; Ge36 5.58 2.79 12.40; Ge41 4.17 4.06 14.03; Si42 6.99 6.83 13.82; Ge45 9.64 4.24 13.84; Ge46 1.28 6.98 13.97; Si49 6.19 5.10 15.21; Ge50 8.79 7.77 15.11; Ge52 7.81 3.26 15.14; Si53 -0.55 6.03 15.16; Ge56 3.24 2.10 15.17; H73 6.40 5.54 16.62; H77 -0.26 5.61 16.55; Cl81 3.72 5.49 16.20; Cl82 2.36 6.20 17.91", "the path's end": "Ge33 2.62 5.54 12.60; Ge36 5.60 2.83 12.41; Ge41 3.88 3.84 13.82; Si42 7.09 6.91 13.82; Ge45 9.68 4.26 13.87; Ge46 1.22 7.02 13.98; Si49 6.69 5.32 15.50; Ge50 8.92 7.75 15.09; Ge52 7.92 3.24 15.21; Si53 -0.36 5.85 15.34; Ge56 3.23 1.94 15.18; H73 7.07 5.85 16.83; H77 -0.67 5.97 16.79; Cl81 4.57 5.12 15.84; Cl82 1.23 4.31 15.96"}, "notes_on_the_results": {"doubts": ["Another proposed path, which might be lower, came to nothing in DFT. It reacted in another way first."]}, "run_times": ["search for the step's paths with the learned potential PET-MAD and D3(BJ), 2 runs (82 atoms): 880 to 4,723 s each on 16 vCPUs (AMD EPYC).", "starts for a second search with the learned potential PET-MAD and D3(BJ), 2 runs (82 atoms): 135 to 500 s each on 8 vCPUs (AMD EPYC).", "searches for saddles and their ends with a learned potential, and not DFT, 2 runs (82 atoms): 59 to 90 s each on one shared H100.", "r²SCAN+rVV10 relaxation, with the learned potential PET-MAD choosing the steps, 13 runs (80 to 82 atoms): 47 to 790 s each on 16 vCPUs (AMD EPYC, Intel Xeon).", "r²SCAN+rVV10 single point, with a search for lower electronic states, 24 runs (80 to 82 atoms): 67 to 642 s each on 16 vCPUs (AMD EPYC, AMD EPYC 9755, Intel Xeon, Intel Xeon 6975P-C).", "r²SCAN+rVV10 relaxation of a molecule in the DFT code, with the learned potential PET-MAD choosing the steps (2 atoms): 10 s on 8 vCPUs (AMD EPYC).", "r²SCAN+rVV10 single point of a molecule in the DFT code, with a search for lower electronic states (2 atoms): 13 s on 8 vCPUs (AMD EPYC).", "r²SCAN+rVV10 search for saddles and their ends in the DFT code, with the learned potential PET-MAD choosing the steps, 3 runs (82 atoms): 4,243 to 10,568 s each on 16 vCPUs (AMD EPYC).", "search for the lowest product with the learned potential PET-MAD and D3(BJ) (82 atoms): 129 s on 16 vCPUs (AMD EPYC).", "rev-vdW-DF2 single point of a molecule in the DFT code, with a search for lower electronic states (2 atoms): 9 s on 8 vCPUs (AMD EPYC).", "RPBE single point of a molecule in the DFT code, with a search for lower electronic states (2 atoms): 5 s on 8 vCPUs (AMD EPYC).", "HSE06-D3(BJ) single point of a molecule in the DFT code, with a search for lower electronic states (2 atoms): 9 s on 8 vCPUs (AMD EPYC).", "ωB97M-V single point of a molecule in the DFT code, with a search for lower electronic states (2 atoms): 19 s on 8 vCPUs (AMD EPYC).", "rev-vdW-DF2 single point, with a search for lower electronic states, 3 runs (80 to 82 atoms): 85 to 154 s each on 16 vCPUs (AMD EPYC, Intel Xeon).", "RPBE single point, with a search for lower electronic states, 3 runs (80 to 82 atoms): 61 to 113 s each on 16 vCPUs (AMD EPYC, Intel Xeon).", "HSE06-D3(BJ) single point, with a search for lower electronic states (80 atoms): 20 s on one H100.", "ωB97M-V single point, with a search for lower electronic states, 2 runs (80 to 82 atoms): 41 to 44 s each on one H200.", "HSE06-D3(BJ) single point, with a search for lower electronic states, 2 runs (82 atoms): 16 s each on one H200.", "r²SCAN+rVV10 force constants by finite differences in the DFT code, 16 runs (80 to 82 atoms): 1,043 to 5,869 s each on 16 vCPUs (AMD EPYC 9755, Intel Xeon, Intel Xeon Platinum 8175M).", "r²SCAN+rVV10 force constants by finite differences in the DFT code (2 atoms): 23 s on 8 vCPUs (AMD EPYC).", "rev-vdW-DF2 single points on 4 structures in the DFT code, with a search for lower electronic states (82 atoms): 607 s on 16 vCPUs (Intel Xeon 6975P-C).", "RPBE single points on 4 structures in the DFT code, with a search for lower electronic states (82 atoms): 322 s on 16 vCPUs (AMD EPYC).", "HSE06-D3(BJ) single points on 4 structures in the DFT code, with a search for lower electronic states (82 atoms): 2,869 s on 16 vCPUs (Intel Xeon).", "rev-vdW-DF2 single points on 3 structures in the DFT code, with a search for lower electronic states, 2 runs (82 atoms): 256 to 434 s each on 16 vCPUs (AMD EPYC 9755, Intel Xeon).", "RPBE single points on 3 structures in the DFT code, with a search for lower electronic states, 2 runs (82 atoms): 164 to 426 s each on 16 vCPUs (AMD EPYC, AMD EPYC 9755).", "HSE06-D3(BJ) single points on 3 structures in the DFT code, with a search for lower electronic states, 2 runs (82 atoms): 50 to 80 s each on one H100.", "search for open lines to the bond with the learned potential PET-MAD and D3(BJ) (82 atoms): 559 s on 16 vCPUs (AMD EPYC).", "search for an intact product with the learned potential PET-MAD and D3(BJ) (82 atoms): 424 s on 16 vCPUs (AMD EPYC).", "r²SCAN+rVV10 search for a direct attack in the DFT code, with the learned potential PET-MAD choosing the steps (82 atoms): 345 s on 16 vCPUs (AMD EPYC)."]}